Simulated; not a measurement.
{"formula": "MnSO4", "space_group": "Cmcm", "property": "relaxed structure and ground state", "method": {"name": "LAK", "program": "VASP 6.6.1", "in_general": "The crystal is relaxed with density functional theory in VASP, a plane-wave PAW code, using LAK, a meta-GGA functional, with spin. DFT starts from a learned potential's guess (PET-MAD or PET-OMat) where that lies near the starting structure, and from the starting structure too where the guess goes far. A few collinear magnetic orders are tried wherever a moment survives, and the relaxation keeps the starting symmetry unless such an order lowers it. All this is at 0 K, for perfectly ordered crystals, without zero-point energy, spin–orbit coupling, a Hubbard U or long-range dispersion forces. VASP gives the energies, forces and stresses, and our own optimiser moves the atoms and the cell, with the stress corrected for the finite cutoff."}, "values": {"volume_Å3_per_atom": 12.18, "density_g_per_cm3": 3.43, "formation_energy_eV_per_atom": -1.811, "band_gap_eV": 4.08, "least_direct_gap_eV": 4.13, "magnetic_order": "antiferromagnetic", "net_spin_moment_μB_per_formula_unit": 0.0, "largest_atomic_spin_moment_μB": 4.24}, "structure": {"cell": {"a": 5.287, "b": 8.087, "c": 6.836}, "sites": [["Mn", "4a", 0, 0, 0], ["S", "4c", 0, 0.3532, 0.25], ["O", "8f", 0, 0.254, 0.0713], ["O", "8g", 0.2301, 0.4617, 0.25]], "relaxed_in": "LAK", "starting_structure": "a measured one from the Crystallography Open Database", "before_relaxation": {"space_group": "Cmcm", "cell": {"a": 5.267, "b": 8.046, "c": 6.848}, "sites": [["Mn", "4a", 0, 0, 0], ["S", "4c", 0, 0.35, 0.25], ["O", "8f", 0, 0.25, 0.058], ["O", "8g", 0.25, 0.469, 0.25]]}}, "measured": ["Measured at an unlisted temperature: a = 5.267 Å, b = 8.046 Å and c = 6.848 Å (Neues Jahrbuch für Mineralogie. Monatshefte, page 210, 1958; COD 1538523). The relaxed volume is 0.7% larger. In the measured cell, the relaxed fractional coordinates put every atom within 0.12 Å of its measured place. One S atom's 4 nearest O in the measured crystal lie at a mean of 1.58 Å, and in the relaxed one the same atoms lie at a mean of 1.48 Å. One Mn atom's 6 nearest O in the measured crystal lie at a mean of 2.13 Å, and in the relaxed one the same atoms lie at a mean of 2.20 Å. Either the calculation or the measurement may be at fault, since published coordinates are often much less sure than the cell."], "notes_on_the_results": {"notes": ["Relaxed MnSO₄: space group Cmcm, 12 atoms in the primitive cell, 12.18 Å³ per atom, 3.43 g/cm³", "Neighbours: Mn has 6 O (2 at 2.11 and 4 at 2.25 Å) [MnO₆ octahedron, angles 79 to 101°]. S has 4 O (2 at 1.46 and 2 at 1.50 Å). O1 has 1 S at 1.46 Å and 1 Mn at 2.11 Å (S–O–Mn 137°). O2 has 1 S at 1.50 Å and 2 Mn at 2.25 Å. The shortest Mn–Mn distance is 3.42 Å.", "Formation energy: −1.811 eV per atom, from antiferromagnetic δ-Mn (space group Im-3m, not its usual form), orthorhombic S₈ (space group Fddd) and O₂ molecules.", "Magnetism: antiferromagnetic, with no net moment. Spins are opposed in all of the Mn–Mn pairs at 3.42 Å and in none at 4.83 Å. The spins form alternating (001) layers, 3.4 Å apart. The moments within atomic spheres, whose radii are about 0.4 of each atom's shortest bond and so grow with it, are Mn ±4.24 μB.", "This is the lowest state found from nine collinear starts. On the structure relaxed from parallel spins, rougher runs with fewer k-points give the states these energies in meV per Mn, by the share of Mn–Mn pairs that are opposed: none at 3.42 Å and all at 4.83 Å, −10.0; half at 3.42 Å and all at 4.83 Å, −8.9; half at 3.42 Å and half at 4.83 Å, −8.7; all at 3.42 Å and half at 4.83 Å, −7.9; this order (all at 3.42 Å and none at 4.83 Å), −7.3; parallel, 0. With the full k-points, and relaxed only where that promised a gain, this state lies 7.3 meV per Mn below parallel spins. Relaxing this order promised next to no gain, so its structure is the one to which the parallel start relaxed. The order that is lowest in the list ends 1.7 meV per Mn above this one. The list leaves out further states, from −7.3 up.", "Band gap (LAK): 4.08 eV, indirect, from the zone-boundary point k = (0.5, 0.5, 0.5) to the zone-boundary point k = (0, 1, 0.5). The least direct gap is 4.13 eV, at the zone-boundary point k = (0, 1, 0.5). Here k is in the reciprocal axes of the conventional cell."]}, "run_times": {"this_calculation": ["VASP, LAK single point, 10 runs (spin-polarised, light settings): from 2.8 min (12 atoms, 45 k-points) to 14 min (24 atoms, 16 k-points) on 4 vCPUs (AMD EPYC), summing to 88 min.", "VASP, LAK single point, 4 runs (spin-polarised): from 3.5 min (12 atoms, 144 k-points) to 26 min (24 atoms, 72 k-points) on 16 vCPUs (AMD EPYC), summing to 43 min.", "The learned potential PET-OMat, finite-difference Hessian to precondition DFT's relaxation (12 atoms): 10 s on 4 vCPUs (AMD EPYC).", "VASP, LAK relaxation (12 atoms, 45 k-points, spin-polarised, 3 steps): 6.1 min on 16 vCPUs (AMD EPYC).", "VASP, LAK single point with band energies (12 atoms, 144 k-points, bands at 222 k-points, spin-polarised): 11 min on 16 vCPUs (AMD EPYC).", "Together these used 22 vCPU-hours."]}}